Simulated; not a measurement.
{"series": "SiHCl3* → SiCl3* + H* on tetragonal WSi₂(112)", "what_changes": "the layer that covers the face", "about": "These values are gathered from the members' own records, and the series may have further members that aren't given here. A pair of members is compared in the methods that have both. The methods disagree on it if two put it in opposite orders, each by more than any stated margin, and it's otherwise too close to tell if one is within that margin. Signs are counted likewise. A percentage is null where the mean size is within the margin. Agreement between methods doesn't show that they're right.", "quantities": [{"quantity": "the top above the free molecule, in eV", "methods_and_checks": ["Plane-wave PAW DFT. rev-vdW-DF2 made the structures and vibrations, from starts that learned potentials proposed, and r²SCAN+rVV10, optB88-vdW and RPBE are single points on those structures. optB88-vdW is close kin to rev-vdW-DF2, so their agreement shows little. RPBE has no dispersion, so it binds large fragments too weakly, to the slab and to each other. A star marks what is adsorbed. Energies are electronic, with no zero-point energy unless they say so. PET-MAD ran with D3 dispersion. A covered cell keeps its whole layer, and no barrier to getting through that is counted. Against 15 barriers of small molecules on Ru, Rh, Ir and NiAl, derived from measurements (three are those of functionals that match molecular beams, one of them RPBE), the mean absolute error was 0.41 eV (46% of the mean size) in rev-vdW-DF2, 0.50 (55%) in r²SCAN+rVV10, 0.35 (39%) in optB88-vdW and 0.16 (18%) in RPBE. On average rev-vdW-DF2 put the 7 from the gas 0.56 eV (77%) too low, the 5 splittings on the surface 0.29 eV (31%) too low and the 3 recombinations 0.28 eV (22%) too high. In rev-vdW-DF2, 29 differences between them of over 0.2 eV (0.87 on average) were 58% off, and 86% had the right sign. So rev-vdW-DF2 missed our pass mark (0.2 eV and 25%, with differences under 50% off and 85% right in sign). RPBE met it. Trends between faces are barely tested. No measured case had a halogen, a precursor or a large ligand, or was on Mo or a silicide. That check is of clean faces. Among spectators only two values were checked, water's binding among O on Ru and CO's barrier to burning among O on Rh (with 0.44 of a layer, against the measured 0.5), and the mean absolute error was 0.18 eV (20% of the mean size) in rev-vdW-DF2, 0.33 (37%) in r²SCAN+rVV10, 0.18 (21%) in optB88-vdW and 0.27 (30%) in RPBE. These are too few for a pass."], "members": [{"member": "none", "rev-vdW-DF2": 0.06, "r²SCAN+rVV10": 0.11, "optB88-vdW": 0.01, "RPBE": 0.86}, {"member": "CH3*, 6 in the cell, or 4.8 a nm²", "note": "Its own record lists doubts. ", "rev-vdW-DF2": 1.26, "r²SCAN+rVV10": 1.36, "RPBE": 2.59}, {"member": "Br*, 8 in the cell, or 6.4 a nm²", "note": "Its own record lists doubts. ", "rev-vdW-DF2": 1.23, "r²SCAN+rVV10": 1.3, "optB88-vdW": 1.12, "RPBE": 2.85}, {"member": "Cl*, 10 in the cell, or 8.0 a nm²", "note": "Its own record lists doubts. ", "r²SCAN+rVV10": 1.75, "optB88-vdW": 1.96, "RPBE": 3.7}, {"member": "CO*, 12 in the cell, or 9.6 a nm²", "note": "The saddle's mode hardly changes the reacting Si–H distance, so it's mainly another motion, such as a turn, a slide or an approach to the slab. Its own record lists doubts. ", "r²SCAN+rVV10": 1.2, "optB88-vdW": 1.08, "RPBE": 2.06}, {"member": "O*, 16 in the cell, or 12.9 a nm²", "note": "Its own record lists doubts.", "rev-vdW-DF2": 0.71, "r²SCAN+rVV10": 0.69, "optB88-vdW": 0.6, "RPBE": 1.82}, {"member": "Si*, 18 in the cell, or 14.5 a nm²", "note": "Its own record lists doubts.", "rev-vdW-DF2": 0.04, "r²SCAN+rVV10": 0.03, "optB88-vdW": -0.06, "RPBE": 0.83}]}]}